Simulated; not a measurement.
{"formula": "La5Cu2Zn", "space_group": "I4/mcm", "property": "magnetic moments under pressure", "method": {"name": "r²SCAN, from cells of slightly less and more volume with the shape and atoms relaxed, at 0 K", "program": "dft", "known_error": "In our tests of r²SCAN on three strongly magnetic metals, the net moment's fall with pressure was within 12% of the measured one in two of them, but three times too small in YFe₂, and in 29 crystals whose d ln m/d ln V was 1 or more, another meta-GGA found no magnetic order in half, and typically differed by a factor of two in the rest."}, "caution": "The crystal's structure or ground state is in some doubt; see the notes after the results.", "values": {"log_moment_slope_with_log_volume": 3.93, "hydrostatic_bulk_modulus_GPa": 38.6}, "structure": {"cell": {"a": 8.369, "c": 12.69}, "sites": [["La", "4c", 0, 0, 0], ["La", "16l", 0.1597, 0.6597, 0.1459], ["Cu", "8h", 0.3775, 0.8775, 0], ["Zn", "4a", 0, 0, 0.25]], "relaxed_in": "r²SCAN", "starting_structure": "a calculated one from the Alexandria database"}, "ground_state": {"method": "r²SCAN", "program": "dft", "energy_above_hull_meV_per_atom": 33, "magnetic_order": "ferromagnetic", "kind_of_order_is_decided_in_this_method": false}, "notes_on_the_results": {"notes": ["With 2% less and more volume (steps of 0.02 in ln V), and the shape and atoms relaxed, in the same magnetic order, the pressure changes by +0.79 and −0.75 GPa, which is a bulk modulus of 38.6 GPa. Each 1% of volume changes a by 0.24% and c by 0.52%.", "The integral of the spin density's size, which is 0.11 μB per atom, changes by −8.93% when squeezed and by +6.79% when stretched, so d ln m/d ln V is 3.93. The net moment changes by −0.056 and +0.036 μB per formula unit.", "The remaining notes are on the crystal's structure and ground state.", "The magnetic order is undecided, since a rougher run with opposed spins, which are slight within the atomic spheres, ended near or below parallel spins and wasn't followed up. DFT often gives a metal weak moments that the real one lacks, so this one's may not be real."]}, "run_times": {"this_property": ["r²SCAN relaxation in a fixed cell, 5 runs (16 atoms, 200 k-points, spin-polarised): from 82 s (1 step) to 2.6 min (3 steps) on 16 vCPUs (Intel Xeon), summing to 10 min."]}}